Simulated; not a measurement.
{"formula": "Ti2Ni2PdPtAl2", "space_group": "P-4m2", "property": "plasma frequency and Fermi velocity", "method": {"name": "r²SCAN", "program": "The DFT code and BoltzTraP2 26.3.1", "known_error": "In our tests on 28 metals, its plasma frequencies missed the measured ones by 13% in the median and were mostly too high, most of all in the magnets Fe and FeSn, at 1.7 and 2.6 times the measured."}, "notes": ["BoltzTraP2 interpolated the bands from 180 irreducible k-points. The sums over the Fermi surface are at 300 K, without spin–orbit coupling. The plasma frequency is Drude's, unscreened. All electrons are taken to have one mean free path λ, which isn't calculated. Correlations that make electrons heavier are left out."], "values": {"plasma_frequency_eV": 3.95, "rms_fermi_velocity_1e5_m_per_s": 3.17, "resistivity_times_mean_free_path_1e-16_ohm_m2": 10.6, "lowest_plasma_frequency_eV": 3.94, "highest_plasma_frequency_eV": 3.97, "resistivity_times_mean_free_path_along_best_axis_1e-16_ohm_m2": 10.5, "resistivity_times_mean_free_path_along_worst_axis_1e-16_ohm_m2": 10.7}, "structure": {"cell": {"a": 4.288, "c": 6.031}, "sites": [["Ti", "2g", 0, 0.5, 0.2509], ["Ni", "1a", 0, 0, 0], ["Ni", "1c", 0.5, 0.5, 0.5], ["Pd", "1b", 0.5, 0.5, 0], ["Pt", "1d", 0, 0, 0.5], ["Al", "2g", 0, 0.5, 0.7521]], "relaxed_in": "r²SCAN", "starting_structure": "a calculated one from the Open Quantum Materials Database"}, "ground_state": {"method": "r²SCAN", "program": "dft", "energy_above_hull_meV_per_atom": 50, "magnetic_order": "none"}, "notes_on_the_results": {"notes": ["The plasma frequency is 3.94 eV in the ab plane and 3.97 along c, with a root mean square of 3.95. On their own k-mesh, these sums have 0.83 states per eV and atom at the Fermi level.", "The resistivity times λ is 10.7 × 10⁻¹⁶ Ω m² in the ab plane and 10.5 along c, with a harmonic mean of 10.6."]}, "run_times": {"this_property": ["r²SCAN single point with band energies, 2 runs (8 atoms, 392 k-points): 18 s (bands at 75 k-points) and 28 s (bands at 180 k-points) on 4 vCPUs (AMD EPYC).", "r²SCAN single point with band energies (8 atoms, 392 k-points, bands at 320 k-points): 13 s on 16 vCPUs (AMD EPYC).", "BoltzTraP2, band interpolation and Boltzmann transport, 2 runs (8 atoms, 8 bands): 3 s (75 irreducible k-points) and 3 s (180 irreducible k-points) on 4 vCPUs (Intel Xeon).", "Together these used 6.9 vCPU-minutes."]}}